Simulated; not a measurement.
{"formula": "Ba2Cu2S3", "space_group": "C2/m", "property": "large polarons", "method": {"name": "r²SCAN+rVV10, by Fröhlich's model and Feynman's solution of it, from the band masses, the Born charges and the vibrations at Γ, with the response to a field in r²SCAN", "program": "dft", "known_error": "In our tests on six simple semiconductors and halides, the electrons' coupling lay within 20% of the value that follows from measurements in five (listed by Devreese, arXiv:cond-mat/0004497) and was half of it in CuCl (whose measured phonon we took from memory), and holes, edges of d or f bands and compounds of Pb, Bi or Po weren't tested."}, "notes": ["Masses are in electron masses, at the polar phonons' energy from each band edge, and α is the Fröhlich coupling. The model leaves out short-range forces, which can trap a carrier whatever its α.", "Here k is in the reciprocal vectors of the cell that is given.", "The remaining notes are on the crystal's structure and ground state.", "r²SCAN+rVV10 puts Cu's and Ag's filled d levels too high, so such a compound's gap is typically 0.6 to 1.1 eV too narrow, and can close."], "caution": "Some of these results are doubtful; see the notes after them.", "structure": {"cell": {"a": 13.72, "b": 4.12, "c": 6.376, "beta": 99.47}, "sites": [["Ba", "4i", 0.3552, 0, 0.7706], ["Cu", "4i", 0.1124, 0, 0.7707], ["S", "2a", 0, 0, 0], ["S", "4i", 0.3255, 0, 0.2758]], "relaxed_in": "r²SCAN+rVV10", "starting_structure": "a calculated one from the Alexandria database"}, "values": {"electron_frohlich_coupling": 1.11, "electron_polaron_binding_meV": 30, "electron_polaron_mass_m_e": 0.52, "hole_frohlich_coupling": 2.03, "hole_polaron_binding_meV": 56, "hole_polaron_mass_m_e": 1.9, "mean_longitudinal_polar_phonon_meV": 27}, "ground_state": {"method": "r²SCAN+rVV10", "program": "dft", "energy_above_hull_meV_per_atom": 83, "magnetic_order": "none"}, "notes_on_the_results": {"notes": ["ε∞ is 6.09 and ε₀ is 11.0, and 1/ε∞ − 1/ε₀, as a mean over directions, is 0.0736. The longitudinal polar modes that screen most lie between 13 and 39 meV.", "Electrons, at a point near k = (1, 0.39, 0): the conductivity mass is 0.42, and α uses ⟨√m⟩² = 0.43. Summed over the polar modes, α is 1.11, and with a mean phonon of 27 meV the length √(ħ/2mω) is 18.2 Å. The polaron is bound by 30.0 meV, and its mass is 0.52.", "Holes, at the zone-boundary point k = (0, 0, 0.5): the conductivity mass is 1.2, and α uses ⟨√m⟩² = 1.4. Summed over the polar modes, α is 2.03, and with a mean phonon of 27 meV the length √(ħ/2mω) is 10.1 Å. The polaron is bound by 55.8 meV, and its mass is 1.9. With the band's anisotropy, the coupling is taken to add to the polaron's mass as α = 2.32 would in a round band. By direction and band, the masses run from about 0.80 to 4.1 or more, so one mass stands for them only roughly. Another valley at Γ, 0.06 eV further from the gap, is left out.", "With so narrow a calculated gap, ε∞ and a light band's mass can be far off, and the polarons' values with them."]}, "run_times": {"this_property": ["r²SCAN+rVV10 finite-difference Γ-point phonons with their ground state (7 atoms, 128 k-points): 43 s on 16 vCPUs (Intel Xeon).", "r²SCAN DFPT permittivity and Born charges with their ground state (7 atoms, 128 k-points, 432-point k-mesh for the density and further k-points of its own for the field's response): 82 s on 4 vCPUs (AMD EPYC 9R45).", "r²SCAN+rVV10 single point with band energies, 2 runs (7 atoms, 128 k-points): 7 s (bands at 197 k-points) and 7 s (bands at 105 k-points) on 16 vCPUs (Intel Xeon).", "r²SCAN+rVV10 single point with band energies, 4 runs (7 atoms, 128 k-points): from 9 s (bands at 5 k-points) to 17 s (bands at 6 k-points) on 4 vCPUs (Intel Xeon), summing to 58 s.", "Together these used 25 vCPU-minutes."]}}